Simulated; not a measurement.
{"material": "amorphous Si₆₇Nb₂₁Zr₁₂ oxide", "family": "optical oxide films and glasses", "design": {"base": "Si", "second": "Nb", "second_percent": 21, "third": "Zr", "third_percent": 12, "fourth": null, "fourth_percent": 0}, "nominal_atomic_percent": {"Nb": 6.76, "O": 67.79, "Si": 21.58, "Zr": 3.86}, "method": "One cell of this glass, which learned potentials quenched from the melt and DFT then relaxed. One cell's values scatter about the glass's. Springs kept the hot anions from pairing. So fast a quench leaves more disorder than a real glass has, and the composition may really crystallise or unmix. VASP then calculated the cells in r²SCAN+rVV10 at one k-point, without spin. A cell counts as relaxed if no force is over 0.15 eV/Å. A learned potential proposes how the ions follow a strain or a field, and directions in which it slides are pinned. That can leave one cell's modulus a fifth too high. The moduli are Voigt's averages, an upper bound. Neighbours are counted within 1.32 times the cation's usual distance to its three nearest anions, and their means are over the cations. The mean bond length averages each kind of bond's median. The formation energy is from the elements' crystals and molecules, whose runs had their own cutoff and k-meshes, with no correction. The electrons' responses are plain r²SCAN's. The spectrum is of independent electrons on a finer mesh, with the empty bands raised by HSE06's shift. Tauc's line is fitted where α is 30,000 to 200,000 per cm, and no gap is given where it ends well below the cells' lowest transitions. The index is at 633 nm, from ε∞ in a finite field, with that spectrum's dispersion.", "check_against_measurements": {"summary": "Against measurements on dense films and bulk glasses of oxides and oxynitrides, this method's mean error, and its root-mean-square error in a change, were: density 1% low and 5% (45 cases); Young's modulus 18% low and 21% (29 cases); index 1% high and 3% (34 cases); dielectric constant κ 3% low and 37% (76 cases); Tauc gap 13% low and 23% (31 cases, and 1 with no value). Over amorphous materials of all sorts, they were 1% high and 2% for 50 bond lengths, and 1% high and 13% for 53 coordination numbers. No formation energy or thermal conductivity was compared.", "properties": {"density": {"bar": "met", "least_change_taken_as_resolved": "12%"}, "Young's modulus": {"bar": "missed, with an error in a change of 21% (23% among films), against a bar of 11% and 64% for predicting no change", "least_change_taken_as_resolved": "26%"}, "refractive index": {"bar": "missed, with an error in a change of 4.1% among films, against a bar of 3.5% and 19% for predicting no change", "least_change_taken_as_resolved": "7%"}, "dielectric constant κ": {"bar": "missed, with an error in a change of 37% (45% among films), against a bar of 15% and 90% for predicting no change", "least_change_taken_as_resolved": "57%"}, "Tauc gap": {"bar": "missed, with an error in a change of 23%, against a bar of 9% and 39% for predicting no change", "least_change_taken_as_resolved": "26%"}, "mean bond length": {"bar": "missed, with an error in a change of 2.7% among films, against a bar of 2% and 22% for predicting no change", "least_change_taken_as_resolved": "4%"}, "mean coordination number": {"bar": "missed, with an error in a change of 13% (15% among films), against a bar of 10% and 69% for predicting no change", "least_change_taken_as_resolved": "17%"}}}, "atoms_in_the_cell": {"Nb": 6, "O": 65, "Si": 21, "Zr": 4}, "density_g_per_cm3": 2.858, "youngs_modulus_gpa": 57.382, "mean_coordination": 4.323, "mean_bond_length_angstrom": 1.741, "formation_energy_ev_per_atom": -3.023, "static_dielectric_constant": 6.39, "refractive_index": 1.653, "tauc_gap_ev": 4.914, "bulk_modulus_gpa": 33.455, "shear_modulus_gpa": 23.631, "electronic_dielectric_constant": 2.666, "hse06_gap_between_levels_at_gamma_ev": 4.894, "failures": [], "structure_from_the_learned_potential": {"cubic_cell_side_angstrom": 11.437, "positions_angstrom": {"Nb": [[5.661, 8.59, 9.105], [2.526, 8.192, 7.233], [3.328, 6.57, 3.858], [0.445, 7.565, 0.351], [10.409, 7.246, 6.365], [2.599, 3.652, 5.947]], "O": [[5.137, 6.614, 4.451], [2.05, 9.094, 0.346], [9.092, 10.441, 9.846], [3.965, 5.211, 9.579], [6.083, 1.38, 1.788], [9.036, 6.448, 1.745], [2.581, 2.244, 9.691], [8.397, 1.787, 2.862], [1.498, 7.173, 3.623], [0.725, 7.074, 6.592], [5.405, 4.361, 7.527], [2.197, 6.927, 8.701], [6.672, 11.416, 3.919], [6.913, 7.597, 2.874], [1.4, 4.555, 9.89], [2.995, 11.046, 1.752], [10.996, 0.567, 5.037], [1.065, 2.637, 5.617], [7.546, 6.977, 5.414], [6.863, 3.187, 0.073], [2.863, 4.868, 4.544], [9.778, 3.875, 1.825], [7.283, 0.683, 10.887], [3.673, 8.609, 2.613], [11.166, 5.818, 0.548], [6.541, 5.188, 9.836], [0.079, 2.52, 8.893], [9.811, 1.013, 11.424], [2.085, 6.699, 0.054], [10.884, 8.188, 10.389], [3.955, 8.999, 8.131], [2.977, 11.227, 10.55], [9.047, 1.513, 9.021], [0.606, 2.522, 0.01], [7.731, 4.295, 6.013], [6.265, 2.498, 4.305], [1.538, 9.733, 6.888], [6.602, 1.485, 7.463], [8.806, 4.914, 11.085], [7.701, 5.174, 3.54], [5.451, 6.911, 8.21], [11.383, 8.393, 2.011], [3.786, 6.157, 2.106], [5.26, 11.145, 6.241], [4.084, 10.74, 4.078], [6.045, 9.093, 4.89], [7.49, 8.169, 9.392], [10.096, 2.396, 6.741], [6.673, 5.616, 1.053], [4.958, 8.329, 10.822], [9.897, 9.142, 7.086], [10.957, 8.726, 4.74], [10.28, 3.03, 4.233], [4.057, 2.643, 5.976], [1.573, 9.822, 3.638], [10.993, 0.175, 7.788], [3.194, 7.698, 5.627], [0.689, 11.351, 0.465], [6.216, 10.376, 8.565], [9.747, 6.819, 8.01], [10.965, 1.582, 2.198], [4.831, 1.621, 10.936], [2.396, 4.61, 7.516], [9.788, 5.838, 5.224], [4.299, 0.724, 8.483]], "Si": [[6.404, 7.613, 4.44], [8.779, 0.515, 10.281], [0.582, 8.512, 3.524], [1.161, 2.954, 9.992], [6.84, 1.462, 3.231], [5.637, 0.21, 7.721], [2.465, 5.367, 8.988], [2.163, 10.721, 0.399], [10.395, 1.634, 8.142], [8.197, 5.479, 5.072], [9.737, 5.213, 0.942], [3.078, 10.075, 3.047], [11.245, 1.256, 0.648], [9.801, 2.564, 2.766], [7.194, 4.717, 11.207], [10.946, 2.14, 5.39], [6.274, 1.698, 0.217], [3.697, 1.103, 9.918], [5.545, 10.622, 4.762], [7.536, 6.216, 2.298], [5.372, 5.373, 8.744]], "Zr": [[11.255, 10.435, 6.22], [9.362, 8.639, 9.057], [3.637, 7.675, 0.762], [6.211, 3.016, 6.26]]}}, "structure_relaxed_by_dft": {"cubic_cell_side_angstrom": 11.403, "positions_angstrom": {"Nb": [[5.652, 8.561, 9.056], [2.522, 8.188, 7.19], [3.317, 6.539, 3.845], [0.475, 7.549, 0.343], [10.389, 7.209, 6.317], [2.595, 3.618, 5.955]], "O": [[5.124, 6.589, 4.469], [2.073, 9.053, 0.336], [9.046, 10.403, 9.795], [3.943, 5.226, 9.572], [6.042, 1.383, 1.791], [9.017, 6.432, 1.758], [2.568, 2.268, 9.652], [8.372, 1.77, 2.848], [1.484, 7.129, 3.577], [0.739, 7.042, 6.543], [5.346, 4.337, 7.501], [2.171, 6.942, 8.672], [6.661, 11.372, 3.905], [6.891, 7.58, 2.884], [1.366, 4.566, 9.868], [2.996, 11.005, 1.757], [10.924, 0.575, 5.006], [1.041, 2.634, 5.63], [7.55, 6.948, 5.413], [6.875, 3.183, 0.088], [2.853, 4.85, 4.57], [9.734, 3.854, 1.797], [7.242, 0.671, 10.871], [3.666, 8.557, 2.612], [11.157, 5.811, 0.57], [6.516, 5.159, 9.788], [0.072, 2.519, 8.854], [9.771, 0.981, 0.004], [2.112, 6.661, 0.039], [10.88, 8.166, 10.347], [3.966, 8.992, 8.065], [2.977, 11.214, 10.524], [9.001, 1.53, 9.018], [0.593, 2.505, 0.006], [7.706, 4.272, 6.016], [6.25, 2.491, 4.299], [1.513, 9.721, 6.882], [6.617, 1.489, 7.474], [8.795, 4.932, 11.036], [7.66, 5.149, 3.532], [5.418, 6.888, 8.146], [11.345, 8.391, 1.983], [3.806, 6.102, 2.104], [5.262, 11.144, 6.229], [4.076, 10.688, 4.086], [6.051, 9.066, 4.924], [7.469, 8.109, 9.343], [10.023, 2.406, 6.722], [6.655, 5.624, 1.03], [4.97, 8.293, 10.773], [9.849, 9.103, 7.044], [10.903, 8.679, 4.712], [10.231, 3.044, 4.22], [4.043, 2.587, 5.967], [1.571, 9.781, 3.64], [10.926, 0.179, 7.757], [3.174, 7.721, 5.563], [0.691, 11.301, 0.467], [6.221, 10.354, 8.551], [9.738, 6.79, 7.976], [10.941, 1.573, 2.203], [4.808, 1.662, 10.903], [2.404, 4.605, 7.508], [9.778, 5.784, 5.189], [4.293, 0.74, 8.46]], "Si": [[6.392, 7.587, 4.455], [8.735, 0.505, 10.258], [0.573, 8.475, 3.498], [1.141, 2.964, 9.959], [6.818, 1.453, 3.221], [5.636, 0.221, 7.716], [2.439, 5.381, 8.975], [2.169, 10.681, 0.399], [10.336, 1.643, 8.121], [8.183, 5.442, 5.059], [9.721, 5.208, 0.938], [3.075, 10.025, 3.047], [11.209, 1.236, 0.652], [9.771, 2.556, 2.753], [7.186, 4.713, 11.16], [10.89, 2.147, 5.38], [6.248, 1.709, 0.222], [3.681, 1.128, 9.887], [5.539, 10.588, 4.766], [7.508, 6.202, 2.294], [5.338, 5.364, 8.711]], "Zr": [[11.194, 10.408, 6.187], [9.343, 8.597, 9.017], [3.67, 7.608, 0.752], [6.186, 2.996, 6.257]]}}, "run_times": ["melt and quench on the learned potential PET-MAD-S 1.6 (with VASP's single points, to correct its pressure), 6 runs (96 to 103 atoms): 3,227 to 9,512 s each on 4 vCPUs (AMD EPYC, Intel Xeon).", "r²SCAN+rVV10 relaxation in VASP, 6 runs (96 to 103 atoms): 293 to 1,537 s each on 16 vCPUs (AMD EPYC, Intel Xeon).", "r²SCAN response to a field in VASP, 4 runs (96 to 103 atoms): 1,282 to 3,443 s each on 16 vCPUs (AMD EPYC, Intel Xeon).", "r²SCAN response to a field in VASP (again, by damped steps, as the Born charges had missed their sum rule), 3 runs (96 atoms): 1,475 to 3,575 s each on 16 vCPUs (AMD EPYC, Intel Xeon).", "r²SCAN+rVV10 force constants in VASP, 4 runs (96 to 103 atoms): 624 to 1,210 s each on 16 vCPUs (AMD EPYC).", "r²SCAN+rVV10 elastic constants in VASP, 6 runs (96 to 103 atoms): 810 to 1,638 s each on 16 vCPUs (AMD EPYC).", "HSE06 levels in VASP, 4 runs (96 to 103 atoms): 163 to 248 s each on 16 vCPUs (AMD EPYC, Intel Xeon).", "r²SCAN optical spectrum in VASP, 4 runs (96 to 103 atoms): 522 to 1,001 s each on 16 vCPUs (AMD EPYC)."]}